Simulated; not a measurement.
{"formula": "ScRhPdSn", "space_group": "F-43m", "property": "plasma frequency and Fermi velocity", "method": {"name": "r²SCAN", "program": "The DFT code and BoltzTraP2 26.3.1", "known_error": "In our tests on 28 metals, its plasma frequencies missed the measured ones by 13% in the median and were mostly too high, most of all in the magnets Fe and FeSn, at 1.7 and 2.6 times the measured."}, "notes": ["BoltzTraP2 interpolated the bands from 104 irreducible k-points. The sums over the Fermi surface are at 300 K, without spin–orbit coupling. The plasma frequency is Drude's, unscreened. All electrons are taken to have one mean free path λ, which isn't calculated. Correlations that make electrons heavier are left out."], "structure": {"cell": {"a": 6.473}, "sites": [["Sc", "4a", 0, 0, 0], ["Rh", "4c", 0.25, 0.25, 0.25], ["Pd", "4d", 0.75, 0.75, 0.75], ["Sn", "4b", 0.5, 0.5, 0.5]], "relaxed_in": "r²SCAN", "starting_structure": "a calculated one from the Alexandria database"}, "values": {"plasma_frequency_eV": 5.21, "rms_fermi_velocity_1e5_m_per_s": 5.52, "resistivity_times_mean_free_path_1e-16_ohm_m2": 10.2}, "ground_state": {"method": "r²SCAN", "program": "dft", "energy_above_hull_meV_per_atom": 44, "magnetic_order": "none"}, "notes_on_the_results": {"notes": ["On their own k-mesh, these sums have 0.58 states per eV and atom at the Fermi level."]}, "run_times": {"this_property": ["r²SCAN single point with band energies, 3 runs (4 atoms, 9×9×9 k-mesh): from 9 s (bands at 47 k-points) to 20 s (bands at 320 k-points) on 4 vCPUs (AMD EPYC), summing to 39 s.", "BoltzTraP2, band interpolation and Boltzmann transport, 2 runs (4 atoms, 3 bands): 6 s (47 irreducible k-points) and 7 s (104 irreducible k-points) on 4 vCPUs (AMD EPYC).", "Together these used 3.5 vCPU-minutes."]}}